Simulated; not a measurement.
{"series": "A radical breaks one of a surface atom's bonds (the etchant: Cl; the surface: Si(100)-(2×1), with one F on each dimer atom; the site: 1; the atom's end groups at first: F; the atom that the radical attacks: the reacting one; the kind of bond: one to the solid; the earlier steps' gas: F₂)", "what_changes": "the number of earlier steps on that atom", "about": "These values are gathered from the members' own records, and the series may have further members that aren't given here. A pair of members is compared in the methods that have both. The methods disagree on it if two put it in opposite orders, each by more than any stated margin, and it's otherwise too close to tell if one is within that margin. Signs are counted likewise. A percentage is null where the mean size is within the margin. Agreement between methods doesn't show that they're right.", "quantities": [{"quantity": "the largest rise on the whole way from the reactants to the products, any desorption included, in eV", "methods_and_checks": ["Plane-wave PAW DFT on slabs in the DFT code, with no zero-point terms. A learned potential proposed the structures, r²SCAN+rVV10 converged them, and any other method is a single point on those. For five abstractions of H from silanes and germane by H or Br atoms in the gas, whose measured activation energies are 0.03 to 0.22 eV, r²SCAN+rVV10 and HSE06-D3(BJ) gave no barrier, and CCSD(T) on r²SCAN+rVV10's paths was 67% too low, so all missed our mark. The highest step of one atom's removal didn't predict the measured activation energies of eight whole etches of Si and SiO₂, and missed our mark. Three of those, all by halogens or their atoms, had a stage for which no path to a stable product was found, and the other five were off by 0.8 eV on average (about 80%). RPBE has no dispersion term, so can put a state that dispersion binds, as it does a large adsorbed molecule, far too high. The methods' agreement is therefore also counted without it. A value “on a cluster” is a hybrid's on the slab, corrected to the named method on a cluster that is cut from it, and so isn't independent of that hybrid's."], "members": [{"member": "0, (*Si)₂(*SiF)SiF, bond to *SiF (a dimer bond)", "note": "No saddle was found. Its own record lists a doubt. A search for the etchant's first reaction there has a record of its own. Its path was found by leading the etchant in along one line, and a free one may react elsewhere first.", "r²SCAN+rVV10": 0.0}, {"member": "1, (*Si)₂SiF₂, bond to *Si (a back bond)", "note": "No saddle was found. Its own record lists a doubt. A search for the etchant's first reaction there has a record of its own. Its path was found by leading the etchant in along one line, and a free one may react elsewhere first.", "r²SCAN+rVV10": 0.0}, {"member": "2, (*Si)SiF₃, bond to *Si (a back bond)", "note": "Its own record lists a doubt. Earlier steps left its group in a pit, and the value includes the relief of any strain there. Its path was found by leading the etchant in along one line, and a free one may react elsewhere first.", "r²SCAN+rVV10": 0.5, "CCSD(T) on a cluster": 0.49, "HSE06-D3(BJ)": 0.44, "rev-vdW-DF2": 0.37, "RPBE": 0.17, "ωB97M-V on a cluster": 0.43}]}, {"quantity": "the reaction energy, in eV", "methods_and_checks": ["Plane-wave PAW DFT on slabs in the DFT code, with no zero-point terms. A learned potential proposed the structures, r²SCAN+rVV10 converged them, and any other method is a single point on those. For five abstractions of H from silanes and germane by H or Br atoms in the gas, whose measured activation energies are 0.03 to 0.22 eV, r²SCAN+rVV10 and HSE06-D3(BJ) gave no barrier, and CCSD(T) on r²SCAN+rVV10's paths was 67% too low, so all missed our mark. The highest step of one atom's removal didn't predict the measured activation energies of eight whole etches of Si and SiO₂, and missed our mark. Three of those, all by halogens or their atoms, had a stage for which no path to a stable product was found, and the other five were off by 0.8 eV on average (about 80%). RPBE has no dispersion term, so can put a state that dispersion binds, as it does a large adsorbed molecule, far too high. The methods' agreement is therefore also counted without it. A value “on a cluster” is a hybrid's on the slab, corrected to the named method on a cluster that is cut from it, and so isn't independent of that hybrid's."], "members": [{"member": "0, (*Si)₂(*SiF)SiF, bond to *SiF (a dimer bond)", "note": "Its own record lists a doubt. A search for the etchant's first reaction there has a record of its own.", "r²SCAN+rVV10": -2.31, "CCSD(T) on a cluster": -2.05, "HSE06-D3(BJ)": -2.23, "rev-vdW-DF2": -2.22, "RPBE": -1.69, "ωB97M-V on a cluster": -2.21}, {"member": "1, (*Si)₂SiF₂, bond to *Si (a back bond)", "note": "Its own record lists a doubt. A search for the etchant's first reaction there has a record of its own.", "r²SCAN+rVV10": -2.13, "CCSD(T) on a cluster": -1.92, "HSE06-D3(BJ)": -2.03, "rev-vdW-DF2": -2.04, "RPBE": -1.56, "ωB97M-V on a cluster": -2.05}, {"member": "2, (*Si)SiF₃, bond to *Si (a back bond)", "note": "Its own record lists a doubt. Earlier steps left its group in a pit, and the value includes the relief of any strain there.", "r²SCAN+rVV10": -2.35, "CCSD(T) on a cluster": -2.37, "HSE06-D3(BJ)": -2.35, "rev-vdW-DF2": -2.42, "RPBE": -3.16, "ωB97M-V on a cluster": -2.38}], "agreement": {"margin": 0.03, "all methods but CCSD(T) on a cluster and RPBE and ωB97M-V on a cluster": {"on_each_member's_sign": {"agree": 3, "disagree": 0}, "on_each_pair's_order": {"agree": 3, "disagree": 0}}, "all methods": {"on_each_member's_sign": {"agree": 3, "disagree": 0}, "on_each_pair's_order": {"agree": 3, "disagree": 0}}, "HSE06-D3(BJ) against r²SCAN+rVV10": {"on_each_member's_sign": {"agree": 3, "disagree": 0}, "on_each_pair's_order": {"agree": 3, "disagree": 0}, "mean_difference": 0.06, "mean_absolute_difference_as_percent_of_the_mean_size": 2.7, "mean_absolute_difference_in_changes_between_members_as_percent_of_their_mean_size": 45.5}, "rev-vdW-DF2 against r²SCAN+rVV10": {"on_each_member's_sign": {"agree": 3, "disagree": 0}, "on_each_pair's_order": {"agree": 3, "disagree": 0}, "mean_difference": 0.0367, "mean_absolute_difference_as_percent_of_the_mean_size": 3.7, "mean_absolute_difference_in_changes_between_members_as_percent_of_their_mean_size": 72.7}, "CCSD(T) on a cluster against r²SCAN+rVV10": {"on_each_member's_sign": {"agree": 3, "disagree": 0}, "on_each_pair's_order": {"agree": 3, "disagree": 0}, "mean_difference": 0.15, "mean_absolute_difference_as_percent_of_the_mean_size": 7.2, "mean_absolute_difference_in_changes_between_members_as_percent_of_their_mean_size": 127.3}, "RPBE against r²SCAN+rVV10": {"on_each_member's_sign": {"agree": 3, "disagree": 0}, "on_each_pair's_order": {"agree": 3, "disagree": 0}, "mean_difference": 0.127, "mean_absolute_difference_as_percent_of_the_mean_size": 29.5, "mean_absolute_difference_in_changes_between_members_as_percent_of_their_mean_size": 650.0}, "ωB97M-V on a cluster against r²SCAN+rVV10": {"on_each_member's_sign": {"agree": 3, "disagree": 0}, "on_each_pair's_order": {"agree": 3, "disagree": 0}, "mean_difference": 0.05, "mean_absolute_difference_as_percent_of_the_mean_size": 3.1, "mean_absolute_difference_in_changes_between_members_as_percent_of_their_mean_size": 59.1}}}]}